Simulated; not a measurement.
{"material": "amorphous TiO₂ on Ga₂AsSb", "family": "amorphous insulators on silicon, germanium and other cubic channels", "design": {"channel": "Ga2AsSb", "host": "Ti", "guest": null, "share": 0.4, "nitrogen": 0}, "what": "one periodic stack of amorphous TiO₂ and Ga₂AsSb(001), with two interfaces", "formula": "Ga48Ti48As20O108Sb20", "method": "A stack is periodic, with two abrupt interfaces on Ga₂AsSb(001), and has no native oxide, interlayer, hydrogen or fixed charge. Both of the channel's faces end in Ga. The insulator has just enough extra anions to take the electrons of the faces' cut bonds. The channel is an unstrained, ordered cell of eight atoms, and not a random alloy. The insulator was melted and quenched between the faces by the learned potential PET-MAD, with every mass set to 25 u, under restraints that keep the channel whole, its back bonds free of anions, the anions apart and the film unpolarised. Then r²SCAN relaxed it for up to about eight steps at one k-point, with the channel's inner planes held, and lined up the two sides by the potentials at their atoms. The insulator's edges are medians over 6 cells of the glass alone, which PET-MAD quenched and r²SCAN relaxed. They are from PBE0 with 1/ε∞ of exact exchange, in one snapshot of PET-MAD's zero-point and 300 K vibrations. The channel's edges are HSE06's at r²SCAN's lattice, with the valence edge raised as spin–orbit coupling raises r²SCAN's. The code is our DFT code, but for the channel's lattice and spin–orbit shift and the glass's ε∞, which are VASP's.", "check_against_measurements": {"summary": "This method failed its check, against internal photoemission from one group on 12 channels and photoemission from seven groups on silicon. Between channels, a change in the insulator's conduction edge over the channel's valence edge was 0.68 eV off (root mean square), where 0.5 was allowed and predicting no change gives 0.70. A change of insulator was 0.69 eV off for electrons, against 0.64, and 0.87 for holes, against 0.92. Without silica, both were about twice as far off as predicting no change. Against internal photoemission, the conduction edges of insulators other than silica lay 0.5 eV too low on silicon, on average, and 0.5 eV too high on germanium. Barriers for holes were 0.7 eV too high on average, and Al₂O₃'s and HfO₂'s on silicon 0.9 to 2.3 eV too high. Nine of the alloy channels weren't compared, SiGe among them. The channel's gap, which the barrier for electrons subtracts, is unchecked, as are the density, the permittivity and the bonds.", "properties": {}}, "caveats": ["The potential feels no long-range field, and it sets where the ions near the interface end up, and so the interface's dipole. Melting eight pairs again in r²SCAN moved their mean barriers by up to 0.7 eV, and the standard errors leave that out.", "A stack has a gap if r²SCAN gives it over 0.3 eV at its one k-point. The others are averaged in, and the mean is unsound if they are the majority.", "By our own rule, a cell is partly crystallised if its cations' strongest Bragg peak is over half a perfect crystal's. Glassy ones have 0.15 to 0.4 of it, and some lie between.", "The hybrid's gaps of these glasses can miss those of real films by about 2 eV either way. Silica's is 9.9 eV against a measured 8.9 (Afanas'ev and Stesmans, 2000)."], "this_stack": {"electron_barrier_ev": 0.971, "hole_barrier_ev": 3.284, "r2scan_gap_at_one_k_point_ev": 0.959}, "mean_of_all_stacks": {"electron_barrier_ev": 0.909, "hole_barrier_ev": 3.347, "percent_with_a_gap": 100.0}, "partly_crystallised": false, "strongest_bragg_peak_of_the_cations": 0.236, "mean_atom_of_the_channel_faces": {"bonds_to_insulator_anions": 1.938, "bonds_to_insulator_cations": 0.188, "bonds_along_the_face": 0.0, "share_with_under_four_bonds": 0.062}, "largest_force_left_ev_angstrom": 0.082, "quench_ps": 14.1, "structure_from_learned_potential": {"lattice_angstrom": [[11.814, 0.0, 0.0], [0.0, 11.814, 0.0], [0.0, 0.0, 32.418]], "sites_fractional": [["Ga", 0.0313, 0.0, 0.4583], ["Ga", 0.2082, 0.2256, 0.4657], ["Ga", 0.0122, 0.4777, 0.4587], ["Ga", 0.293, 0.7826, 0.4563], ["Ga", 0.5015, 0.9765, 0.4517], ["Ga", 0.702, 0.1902, 0.4563], ["Ga", 0.5412, 0.5214, 0.4448], ["Ga", 0.7205, 0.7357, 0.4514], ["As", 0.1212, 0.3579, 0.4111], ["Sb", 0.366, 0.1262, 0.4166], ["As", 0.1377, 0.8721, 0.4124], ["Sb", 0.3681, 0.6165, 0.4097], ["As", 0.6315, 0.3591, 0.4115], ["Sb", 0.8727, 0.1064, 0.4131], ["As", 0.6224, 0.8684, 0.4046], ["Sb", 0.8796, 0.6172, 0.415], ["Ga", 0.0009, 0.2422, 0.3659], ["Ga", 0.2432, 0.0043, 0.3658], ["Ga", 0.0092, 0.7457, 0.3675], ["Ga", 0.2324, 0.4899, 0.3653], ["Ga", 0.5015, 0.2456, 0.3669], ["Ga", 0.7387, 0.9962, 0.3631], ["Ga", 0.5028, 0.7422, 0.3632], ["Ga", 0.7459, 0.4986, 0.3662], ["As", 0.125, 0.125, 0.3189], ["Sb", 0.375, 0.375, 0.3189], ["As", 0.125, 0.625, 0.3189], ["Sb", 0.375, 0.875, 0.3189], ["As", 0.625, 0.125, 0.3189], ["Sb", 0.875, 0.375, 0.3189], ["As", 0.625, 0.625, 0.3189], ["Sb", 0.875, 0.875, 0.3189], ["Ga", 0.0087, 0.0, 0.2733], ["Ga", 0.2413, 0.25, 0.2733], ["Ga", 0.0087, 0.5, 0.2733], ["Ga", 0.2413, 0.75, 0.2733], ["Ga", 0.5087, 0.0, 0.2733], ["Ga", 0.7413, 0.25, 0.2733], ["Ga", 0.5087, 0.5, 0.2733], ["Ga", 0.7413, 0.75, 0.2733], ["As", 0.125, 0.375, 0.2278], ["Sb", 0.375, 0.125, 0.2278], ["As", 0.125, 0.875, 0.2278], ["Sb", 0.375, 0.625, 0.2278], ["As", 0.625, 0.375, 0.2278], ["Sb", 0.875, 0.125, 0.2278], ["As", 0.625, 0.875, 0.2278], ["Sb", 0.875, 0.625, 0.2278], ["Ga", 0.0087, 0.25, 0.1822], ["Ga", 0.2413, 0.0, 0.1822], ["Ga", 0.0087, 0.75, 0.1822], ["Ga", 0.2413, 0.5, 0.1822], ["Ga", 0.5087, 0.25, 0.1822], ["Ga", 0.7413, 0.0, 0.1822], ["Ga", 0.5087, 0.75, 0.1822], ["Ga", 0.7413, 0.5, 0.1822], ["As", 0.125, 0.125, 0.1367], ["Sb", 0.375, 0.375, 0.1367], ["As", 0.125, 0.625, 0.1367], ["Sb", 0.375, 0.875, 0.1367], ["As", 0.625, 0.125, 0.1367], ["Sb", 0.875, 0.375, 0.1367], ["As", 0.625, 0.625, 0.1367], ["Sb", 0.875, 0.875, 0.1367], ["Ga", 0.9952, 0.014, 0.0891], ["Ga", 0.2478, 0.2414, 0.0906], ["Ga", 0.017, 0.4932, 0.0929], ["Ga", 0.2389, 0.7548, 0.0904], ["Ga", 0.5033, 0.0061, 0.0903], ["Ga", 0.7375, 0.2525, 0.0883], ["Ga", 0.5016, 0.508, 0.0921], ["Ga", 0.7422, 0.7486, 0.0941], ["As", 0.1239, 0.3621, 0.0493], ["Sb", 0.3825, 0.1326, 0.0379], ["As", 0.1279, 0.8969, 0.0478], ["Sb", 0.3638, 0.6221, 0.045], ["As", 0.6124, 0.385, 0.0461], ["Sb", 0.8532, 0.1262, 0.0366], ["As", 0.6186, 0.8676, 0.0519], ["Sb", 0.881, 0.623, 0.0512], ["Ga", 0.0106, 0.2509, 0.9987], ["Ga", 0.2127, 0.0408, 0.9964], ["Ga", 0.9873, 0.7836, 0.014], ["Ga", 0.2527, 0.4646, 0.0034], ["Ga", 0.4775, 0.3026, 0.9927], ["Ga", 0.7247, 0.9594, 0.9975], ["Ga", 0.5168, 0.7366, 0.006], ["Ga", 0.7143, 0.5347, 0.0102], ["Ti", 0.8526, 0.6492, 0.7304], ["O", 0.7796, 0.167, 0.6322], ["O", 0.3643, 0.1547, 0.6495], ["Ti", 0.5411, 0.1719, 0.5305], ["O", 0.6072, 0.6398, 0.4683], ["O", 0.9935, 0.9822, 0.5963], ["O", 0.4363, 0.5922, 0.6297], ["Ti", 0.8766, 0.2864, 0.529], ["O", 0.5948, 0.4478, 0.5901], ["O", 0.3567, 0.3829, 0.977], ["O", 0.9723, 0.4006, 0.6659], ["Ti", 0.7321, 0.9069, 0.7126], ["O", 0.3847, 0.2813, 0.83], ["O", 0.9878, 0.8154, 0.6594], ["O", 0.6321, 0.7745, 0.6979], ["Ti", 0.7206, 0.647, 0.9236], ["O", 0.5389, 0.4983, 0.8118], ["O", 0.6453, 0.8679, 0.7712], ["Ti", 0.4632, 0.2698, 0.7818], ["O", 0.4134, 0.1024, 0.557], ["Ti", 0.5366, 0.8571, 0.9223], ["Ti", 0.5107, 0.8409, 0.7375], ["O", 0.3653, 0.2027, 0.7468], ["Ti", 0.225, 0.8426, 0.5899], ["Ti", 0.7055, 0.5618, 0.5874], ["O", 0.1781, 0.2043, 0.8871], ["O", 0.8194, 0.0246, 0.7346], ["O", 0.8119, 0.769, 0.9174], ["O", 0.7804, 0.3368, 0.9079], ["O", 0.5298, 0.3828, 0.7463], ["O", 0.3806, 0.3537, 0.5912], ["O", 0.6374, 0.652, 0.9842], ["O", 0.3639, 0.8087, 0.5746], ["Ti", 0.5574, 0.3704, 0.6898], ["O", 0.1184, 0.7347, 0.5692], ["O", 0.254, 0.5727, 0.7846], ["O", 0.6458, 0.6684, 0.6219], ["O", 0.717, 0.6158, 0.7656], ["Ti", 0.1181, 0.2696, 0.7445], ["O", 0.1577, 0.5471, 0.9704], ["O", 0.0155, 0.9688, 0.7878], ["Ti", 0.7085, 0.2866, 0.6093], ["Ti", 0.8972, 0.8866, 0.6194], ["O", 0.792, 0.5268, 0.9599], ["O", 0.9881, 0.9493, 0.5101], ["O", 0.8171, 0.097, 0.8159], ["O", 0.5854, 0.8249, 0.5429], ["Ti", 0.0953, 0.7262, 0.6825], ["Ti", 0.3058, 0.085, 0.5945], ["O", 0.8073, 0.3495, 0.5756], ["O", 0.6515, 0.9411, 0.9477], ["O", 0.5649, 0.2742, 0.9475], ["Ti", 0.1236, 0.0725, 0.9147], ["O", 0.6255, 0.2508, 0.8567], ["Ti", 0.5698, 0.5535, 0.7579], ["O", 0.4779, 0.6152, 0.5443], ["O", 0.7582, 0.3063, 0.7813], ["O", 0.2181, 0.2131, 0.5965], ["Ti", 0.237, 0.2951, 0.8469], ["O", 0.4941, 0.6772, 0.7547], ["O", 0.7103, 0.3844, 0.6589], ["Ti", 0.6976, 0.0433, 0.6143], ["Ti", 0.222, 0.5927, 0.8409], ["O", 0.2281, 0.9949, 0.9423], ["O", 0.9349, 0.3846, 0.4935], ["O", 0.0548, 0.6018, 0.6416], ["Ti", 0.9874, 0.6372, 0.5919], ["O", 0.7868, 0.5661, 0.8823], ["Ti", 0.4967, 0.0794, 0.679], ["Ti", 0.917, 0.5892, 0.8448], ["Ti", 0.4507, 0.7617, 0.5309], ["O", 0.2558, 0.0226, 0.7963], ["O", 0.7772, 0.8235, 0.4938], ["O", 0.7506, 0.2219, 0.5079], ["O", 0.2806, 0.7168, 0.5076], ["O", 0.8498, 0.5407, 0.6104], ["O", 0.4217, 0.8606, 0.4794], ["O", 0.8911, 0.4668, 0.8136], ["O", 0.4459, 0.8858, 0.876], ["O", 0.2775, 0.5143, 0.5549], ["O", 0.389, 0.6507, 0.8496], ["Ti", 0.5488, 0.6696, 0.6652], ["O", 0.1736, 0.5707, 0.7037], ["Ti", 0.2454, 0.3579, 0.5642], ["O", 0.5076, 0.2991, 0.5142], ["O", 0.9751, 0.9977, 0.9236], ["O", 0.6271, 0.1736, 0.5815], ["O", 0.5541, 0.0145, 0.6342], ["O", 0.1999, 0.9888, 0.5625], ["O", 0.613, 0.7089, 0.8314], ["Ti", 0.7219, 0.7514, 0.796], ["O", 0.9641, 0.2291, 0.757], ["O", 0.4277, 0.7776, 0.6858], ["O", 0.5856, 0.7121, 0.9075], ["Ti", 0.1192, 0.5663, 0.7596], ["O", 0.9773, 0.181, 0.5465], ["O", 0.7636, 0.9446, 0.5789], ["O", 0.7331, 0.6414, 0.5431], ["O", 0.9618, 0.3552, 0.9608], ["O", 0.9904, 0.5404, 0.8998], ["O", 0.8227, 0.7977, 0.7418], ["O", 0.2311, 0.8013, 0.8269], ["O", 0.1925, 0.3283, 0.6934], ["O", 0.5797, 0.5386, 0.6965], ["O", 0.5707, 0.2136, 0.6843], ["Ti", 0.0965, 0.6251, 0.9306], ["O", 0.1486, 0.122, 0.7271], ["O", 0.1208, 0.5698, 0.4814], ["Ti", 0.8408, 0.4764, 0.6651], ["Ti", 0.0493, 0.0434, 0.5459], ["Ti", 0.2993, 0.2985, 0.6471], ["Ti", 0.2982, 0.857, 0.6772], ["Ti", 0.9132, 0.0748, 0.7726], ["O", 0.0564, 0.4243, 0.7545], ["O", 0.8822, 0.7642, 0.5836], ["Ti", 0.626, 0.3382, 0.9029], ["O", 0.2335, 0.3045, 0.5134], ["O", 0.1867, 0.8242, 0.7142], ["O", 0.8285, 0.6326, 0.6781], ["O", 0.8684, 0.8808, 0.991], ["O", 0.4524, 0.823, 0.9651], ["Ti", 0.1449, 0.9334, 0.8173], ["O", 0.124, 0.1057, 0.4846], ["Ti", 0.8804, 0.4373, 0.9265], ["O", 0.1045, 0.1451, 0.9748], ["O", 0.1726, 0.2668, 0.796], ["O", 0.3688, 0.9855, 0.7092], ["O", 0.0096, 0.6686, 0.7355], ["Ti", 0.5341, 0.5893, 0.8556], ["O", 0.039, 0.5406, 0.5565], ["O", 0.8586, 0.7181, 0.8238], ["O", 0.029, 0.7586, 0.9562], ["O", 0.5725, 0.4845, 0.8968], ["Ti", 0.1745, 0.6136, 0.53], ["O", 0.0695, 0.6043, 0.8203], ["O", 0.4178, 0.3762, 0.6699], ["Ti", 0.4437, 0.5105, 0.5847], ["O", 0.8437, 0.4727, 0.7269], ["Ti", 0.1158, 0.4611, 0.6662], ["O", 0.7767, 0.9403, 0.6572], ["Ti", 0.9204, 0.8648, 0.9377], ["Ti", 0.889, 0.3789, 0.7676], ["Ti", 0.7408, 0.8016, 0.5452], ["O", 0.5675, 0.1605, 0.7843], ["Ti", 0.2825, 0.0732, 0.7454], ["O", 0.1911, 0.4122, 0.6217], ["Ti", 0.3852, 0.8072, 0.8329], ["O", 0.426, 0.8664, 0.7838], ["O", 0.5825, 0.9811, 0.7135], ["O", 0.1917, 0.665, 0.8929], ["O", 0.2233, 0.4466, 0.8583], ["Ti", 0.6969, 0.1954, 0.812], ["O", 0.5883, 0.0881, 0.4799], ["O", 0.2851, 0.9543, 0.631], ["O", 0.2141, 0.76, 0.6421], ["O", 0.123, 0.9876, 0.8663]]}, "structure_after_r2scan": {"lattice_angstrom": [[11.814, 0.0, 0.0], [0.0, 11.814, 0.0], [0.0, 0.0, 32.418]], "sites_fractional": [["Ga", 0.0304, 0.0027, 0.4554], ["Ga", 0.207, 0.2295, 0.4642], ["Ga", 0.008, 0.4795, 0.4572], ["Ga", 0.2876, 0.788, 0.454], ["Ga", 0.5007, 0.9812, 0.4498], ["Ga", 0.6993, 0.1959, 0.4555], ["Ga", 0.5404, 0.5204, 0.444], ["Ga", 0.7214, 0.7396, 0.4497], ["As", 0.1194, 0.3597, 0.4106], ["Sb", 0.365, 0.1294, 0.4158], ["As", 0.1368, 0.8752, 0.4102], ["Sb", 0.3665, 0.6176, 0.4107], ["As", 0.6311, 0.3607, 0.4103], ["Sb", 0.8699, 0.1098, 0.4136], ["As", 0.6211, 0.8705, 0.4036], ["Sb", 0.8797, 0.6204, 0.4145], ["Ga", 0.0, 0.2424, 0.3656], ["Ga", 0.2444, 0.0064, 0.3647], ["Ga", 0.0095, 0.7459, 0.3664], ["Ga", 0.2328, 0.4913, 0.3653], ["Ga", 0.502, 0.2463, 0.366], ["Ga", 0.7396, 0.9975, 0.3628], ["Ga", 0.5014, 0.741, 0.3633], ["Ga", 0.747, 0.5007, 0.3657], ["As", 0.125, 0.125, 0.3189], ["Sb", 0.375, 0.375, 0.3189], ["As", 0.125, 0.625, 0.3189], ["Sb", 0.375, 0.875, 0.3189], ["As", 0.625, 0.125, 0.3189], ["Sb", 0.875, 0.375, 0.3189], ["As", 0.625, 0.625, 0.3189], ["Sb", 0.875, 0.875, 0.3189], ["Ga", 0.0087, 0.0, 0.2733], ["Ga", 0.2413, 0.25, 0.2733], ["Ga", 0.0087, 0.5, 0.2733], ["Ga", 0.2413, 0.75, 0.2733], ["Ga", 0.5087, 0.0, 0.2733], ["Ga", 0.7413, 0.25, 0.2733], ["Ga", 0.5087, 0.5, 0.2733], ["Ga", 0.7413, 0.75, 0.2733], ["As", 0.125, 0.375, 0.2278], ["Sb", 0.375, 0.125, 0.2278], ["As", 0.125, 0.875, 0.2278], ["Sb", 0.375, 0.625, 0.2278], ["As", 0.625, 0.375, 0.2278], ["Sb", 0.875, 0.125, 0.2278], ["As", 0.625, 0.875, 0.2278], ["Sb", 0.875, 0.625, 0.2278], ["Ga", 0.0087, 0.25, 0.1822], ["Ga", 0.2413, 0.0, 0.1822], ["Ga", 0.0087, 0.75, 0.1822], ["Ga", 0.2413, 0.5, 0.1822], ["Ga", 0.5087, 0.25, 0.1822], ["Ga", 0.7413, 0.0, 0.1822], ["Ga", 0.5087, 0.75, 0.1822], ["Ga", 0.7413, 0.5, 0.1822], ["As", 0.125, 0.125, 0.1367], ["Sb", 0.375, 0.375, 0.1367], ["As", 0.125, 0.625, 0.1367], ["Sb", 0.375, 0.875, 0.1367], ["As", 0.625, 0.125, 0.1367], ["Sb", 0.875, 0.375, 0.1367], ["As", 0.625, 0.625, 0.1367], ["Sb", 0.875, 0.875, 0.1367], ["Ga", 0.9967, 0.0136, 0.0889], ["Ga", 0.2495, 0.2413, 0.0903], ["Ga", 0.0187, 0.4922, 0.0925], ["Ga", 0.2411, 0.7538, 0.09], ["Ga", 0.5056, 0.0043, 0.0899], ["Ga", 0.7396, 0.252, 0.088], ["Ga", 0.5024, 0.5085, 0.0917], ["Ga", 0.7442, 0.7474, 0.0937], ["As", 0.1301, 0.3649, 0.0477], ["Sb", 0.3892, 0.1358, 0.0377], ["As", 0.134, 0.9011, 0.0467], ["Sb", 0.3685, 0.6244, 0.0429], ["As", 0.6199, 0.3907, 0.0453], ["Sb", 0.8582, 0.128, 0.0351], ["As", 0.6233, 0.8681, 0.0502], ["Sb", 0.8869, 0.6254, 0.0498], ["Ga", 0.02, 0.2502, 0.9975], ["Ga", 0.2223, 0.0443, 0.9955], ["Ga", 0.9943, 0.7867, 0.0135], ["Ga", 0.2625, 0.4649, 0.001], ["Ga", 0.4878, 0.3066, 0.9932], ["Ga", 0.7339, 0.9599, 0.9961], ["Ga", 0.5249, 0.7365, 0.0038], ["Ga", 0.724, 0.5385, 0.0075], ["Ti", 0.8534, 0.6509, 0.7306], ["O", 0.7862, 0.1616, 0.6335], ["O", 0.3651, 0.164, 0.6471], ["Ti", 0.5477, 0.1783, 0.5298], ["O", 0.6113, 0.6396, 0.4642], ["O", 0.994, 0.9842, 0.5934], ["O", 0.4349, 0.6099, 0.6269], ["Ti", 0.8701, 0.2896, 0.528], ["O", 0.5905, 0.4731, 0.5854], ["O", 0.3663, 0.3817, 0.9747], ["O", 0.9727, 0.4057, 0.6642], ["Ti", 0.7391, 0.9154, 0.7133], ["O", 0.4005, 0.2866, 0.8253], ["O", 0.9866, 0.8155, 0.6556], ["O", 0.628, 0.7894, 0.6966], ["Ti", 0.7369, 0.6568, 0.9219], ["O", 0.5569, 0.5083, 0.8096], ["O", 0.6559, 0.8846, 0.7676], ["Ti", 0.4783, 0.2718, 0.7775], ["O", 0.4176, 0.1095, 0.5568], ["Ti", 0.5456, 0.8563, 0.9201], ["Ti", 0.5085, 0.8634, 0.7312], ["O", 0.389, 0.1978, 0.7407], ["Ti", 0.2176, 0.8552, 0.5883], ["Ti", 0.7019, 0.5815, 0.587], ["O", 0.1948, 0.2052, 0.8815], ["O", 0.8384, 0.0264, 0.7324], ["O", 0.8332, 0.7749, 0.9128], ["O", 0.7942, 0.3448, 0.9023], ["O", 0.5328, 0.3915, 0.7433], ["O", 0.3823, 0.37, 0.5877], ["O", 0.6479, 0.6561, 0.9809], ["O", 0.358, 0.8257, 0.574], ["Ti", 0.5572, 0.3844, 0.6865], ["O", 0.1116, 0.7463, 0.569], ["O", 0.2604, 0.5752, 0.7812], ["O", 0.6454, 0.6911, 0.621], ["O", 0.7142, 0.6272, 0.7636], ["Ti", 0.1233, 0.274, 0.7422], ["O", 0.1674, 0.5422, 0.9654], ["O", 0.0339, 0.9716, 0.7881], ["Ti", 0.7175, 0.2814, 0.6122], ["Ti", 0.8961, 0.8927, 0.6178], ["O", 0.8023, 0.5304, 0.9563], ["O", 0.9916, 0.9475, 0.5073], ["O", 0.8295, 0.0929, 0.8146], ["O", 0.5781, 0.8383, 0.5395], ["Ti", 0.0944, 0.7285, 0.6812], ["Ti", 0.3065, 0.0942, 0.5929], ["O", 0.8145, 0.3448, 0.5777], ["O", 0.6605, 0.9351, 0.946], ["O", 0.5838, 0.2805, 0.9493], ["Ti", 0.1426, 0.0749, 0.913], ["O", 0.6351, 0.2322, 0.8607], ["Ti", 0.5672, 0.5663, 0.7556], ["O", 0.4652, 0.6307, 0.5396], ["O", 0.7706, 0.3121, 0.7877], ["O", 0.2227, 0.2251, 0.5945], ["Ti", 0.2529, 0.3006, 0.8431], ["O", 0.4889, 0.6875, 0.7532], ["O", 0.7093, 0.3966, 0.6559], ["Ti", 0.6948, 0.0433, 0.6148], ["Ti", 0.2348, 0.6016, 0.8383], ["O", 0.2464, 0.0011, 0.9411], ["O", 0.9305, 0.3868, 0.4926], ["O", 0.0521, 0.6058, 0.6402], ["Ti", 0.9838, 0.6507, 0.5909], ["O", 0.7844, 0.5794, 0.8767], ["Ti", 0.4972, 0.0939, 0.6777], ["Ti", 0.9195, 0.605, 0.8426], ["Ti", 0.4407, 0.7785, 0.5291], ["O", 0.2666, 0.0288, 0.795], ["O", 0.7733, 0.8334, 0.4916], ["O", 0.7376, 0.2322, 0.5083], ["O", 0.2668, 0.7348, 0.5069], ["O", 0.846, 0.5491, 0.6087], ["O", 0.4164, 0.8668, 0.4769], ["O", 0.8983, 0.4879, 0.8086], ["O", 0.4614, 0.885, 0.8717], ["O", 0.2684, 0.526, 0.5518], ["O", 0.4009, 0.6435, 0.8488], ["Ti", 0.5452, 0.6831, 0.6633], ["O", 0.1745, 0.5783, 0.7017], ["Ti", 0.2463, 0.3696, 0.5614], ["O", 0.5067, 0.3023, 0.5129], ["O", 0.9948, 0.001, 0.9211], ["O", 0.6299, 0.1794, 0.5829], ["O", 0.5484, 0.0204, 0.6335], ["O", 0.1999, 0.0007, 0.56], ["O", 0.5976, 0.7311, 0.8264], ["Ti", 0.7179, 0.7642, 0.7937], ["O", 0.9725, 0.2321, 0.7575], ["O", 0.4247, 0.7867, 0.6837], ["O", 0.6012, 0.7125, 0.9036], ["Ti", 0.1226, 0.5714, 0.7594], ["O", 0.969, 0.1792, 0.5418], ["O", 0.7592, 0.9543, 0.5767], ["O", 0.7249, 0.6547, 0.5408], ["O", 0.9728, 0.3551, 0.9587], ["O", 0.9924, 0.5506, 0.8975], ["O", 0.8259, 0.8011, 0.7383], ["O", 0.2596, 0.7984, 0.8218], ["O", 0.1953, 0.3342, 0.6906], ["O", 0.5781, 0.5509, 0.6938], ["O", 0.5757, 0.2275, 0.6779], ["Ti", 0.1052, 0.6284, 0.9285], ["O", 0.1602, 0.1278, 0.7247], ["O", 0.1177, 0.573, 0.4795], ["Ti", 0.8422, 0.484, 0.6627], ["Ti", 0.0478, 0.0461, 0.5421], ["Ti", 0.2989, 0.3085, 0.6444], ["Ti", 0.2919, 0.8634, 0.6746], ["Ti", 0.9288, 0.0747, 0.7725], ["O", 0.0598, 0.4286, 0.752], ["O", 0.8748, 0.7726, 0.5818], ["Ti", 0.6384, 0.3358, 0.9026], ["O", 0.2322, 0.3112, 0.5116], ["O", 0.1819, 0.8325, 0.7119], ["O", 0.8273, 0.6365, 0.6783], ["O", 0.8781, 0.8831, 0.9881], ["O", 0.459, 0.8163, 0.961], ["Ti", 0.1661, 0.929, 0.8167], ["O", 0.1224, 0.1084, 0.4821], ["Ti", 0.8941, 0.4388, 0.9249], ["O", 0.1171, 0.1487, 0.972], ["O", 0.1916, 0.2736, 0.791], ["O", 0.3756, 0.9865, 0.7072], ["O", 0.0105, 0.6715, 0.7336], ["Ti", 0.5473, 0.5904, 0.8555], ["O", 0.0272, 0.5571, 0.5534], ["O", 0.8585, 0.7299, 0.8196], ["O", 0.0429, 0.7614, 0.9556], ["O", 0.5753, 0.4763, 0.8932], ["Ti", 0.1655, 0.625, 0.5275], ["O", 0.0782, 0.6166, 0.8175], ["O", 0.4185, 0.3884, 0.6663], ["Ti", 0.441, 0.5274, 0.5815], ["O", 0.8403, 0.4713, 0.7257], ["Ti", 0.1155, 0.4684, 0.6648], ["O", 0.7755, 0.9434, 0.6556], ["Ti", 0.9379, 0.8692, 0.9362], ["Ti", 0.8939, 0.385, 0.7669], ["Ti", 0.7331, 0.8138, 0.5426], ["O", 0.5876, 0.169, 0.7819], ["Ti", 0.2923, 0.0773, 0.744], ["O", 0.1913, 0.4219, 0.6198], ["Ti", 0.4192, 0.8026, 0.8278], ["O", 0.4413, 0.8855, 0.7807], ["O", 0.5878, 0.9995, 0.712], ["O", 0.1967, 0.6705, 0.8894], ["O", 0.2329, 0.451, 0.8537], ["Ti", 0.7102, 0.1935, 0.8146], ["O", 0.5871, 0.0927, 0.4786], ["O", 0.2709, 0.9656, 0.6306], ["O", 0.2131, 0.7642, 0.6403], ["O", 0.1478, 0.9795, 0.8661]]}, "definitions": "The barrier for holes is the channel's valence edge less the insulator's, and that for electrons is the insulator's conduction edge less the channel's. By our own rule, the glass's valence edge passes over one filled level for every 20 anions, which in oxides usually puts it 0.2 to 0.7 eV under the highest, and with nitrogen can put it further. Its conduction edge passes over up to as many empty levels that are spread over fewer than ten atoms.", "run_times": ["r²SCAN and HSE06 on the channel's crystal in our DFT code (8 atoms): 91 s on 16 vCPUs (AMD EPYC).", "melt, quench and vibrations of the glass with PET-MAD, 6 runs (105 atoms): 1,273 to 3,228 s each on 4 vCPUs (AMD EPYC, Intel Xeon).", "r²SCAN relaxation of the glass in our DFT code, 6 runs (105 atoms): 143 to 1,404 s each on 16 vCPUs (AMD EPYC, Intel Xeon).", "levels of the glass in our DFT code, once with HSE06 and twice with dielectric-dependent PBE0, 6 runs (105 atoms): 282 to 732 s each on 16 vCPUs (AMD EPYC).", "melt and quench of the insulator on the channel with PET-MAD, 10 runs (244 atoms): 607 to 1,477 s each on 16 vCPUs (AMD EPYC, Intel Xeon).", "r²SCAN relaxation of the stack in our DFT code, 10 runs (244 atoms): 222 to 754 s each on 16 vCPUs (AMD EPYC, Intel Xeon)."]}